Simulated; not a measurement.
{"formula": "SrCa(SO4)2", "space_group": "P-3m1", "property": "large polarons", "method": {"name": "r²SCAN, by Fröhlich's model and Feynman's solution of it, from the band masses, the Born charges and the vibrations at Γ", "program": "dft", "known_error": "In our tests on six simple semiconductors and halides, the electrons' coupling lay within 20% of the value that follows from measurements in five (listed by Devreese, arXiv:cond-mat/0004497) and was half of it in CuCl (whose measured phonon we took from memory), and holes, edges of d or f bands and compounds of Pb, Bi or Po weren't tested."}, "notes": ["Masses are in electron masses, at the polar phonons' energy from each band edge, and α is the Fröhlich coupling. The model leaves out short-range forces, which can trap a carrier whatever its α.", "The remaining notes are on the crystal's structure and ground state.", "The gap in r²SCAN is typically 20 to 30% too narrow, by our tests."], "caution": "Some of these results are doubtful; see the notes after them.", "values": {"electron_frohlich_coupling": null, "electron_polaron_binding_meV": null, "electron_polaron_mass_m_e": null, "hole_frohlich_coupling": null, "hole_polaron_binding_meV": null, "hole_polaron_mass_m_e": null, "mean_longitudinal_polar_phonon_meV": null}, "structure": {"cell": {"a": 5.276, "c": 7.378}, "sites": [["Sr", "1a", 0, 0, 0], ["Ca", "1b", 0, 0, 0.5], ["S", "2d", "1/3", "2/3", 0.2139], ["O", "2d", "1/3", "2/3", 0.0147], ["O", "6i", 0.1807, 0.8193, 0.2812]], "relaxed_in": "r²SCAN", "starting_structure": "a calculated one from the Alexandria database"}, "ground_state": {"method": "r²SCAN", "program": "dft", "energy_above_hull_meV_per_atom": 48, "magnetic_order": "none"}, "notes_on_the_results": {"notes": ["A vibration at Γ is imaginary, at 49i cm⁻¹, so the crystal would distort. That vibration's kinetic energy is 49% O and 40% Sr.", "ε∞ is 2.40. What follows is for the undistorted crystal, and leaves out any vibration that stays imaginary with the long wave's own field. By the others, 1/ε∞ − 1/ε₀, as a mean over directions, is 0.249. The longitudinal polar modes that screen most lie between 30 and 151 meV. One mean stands for them only roughly. Of all this, only ε∞ counts as a value.", "Electrons, at Γ: the conductivity mass is 0.70, and α uses ⟨√m⟩² = 0.70. Summed over the polar modes, α is 3.48, and with a mean phonon of 55 meV the length √(ħ/2mω) is 10.0 Å. The polaron is bound by 200 meV, and its mass is 1.5. None of these numbers for the electrons counts as a value, since the crystal would distort.", "Holes, at Γ: the conductivity mass is 2.8, and α uses ⟨√m⟩² = 3.5. Summed over the polar modes, α is 7.65, and with a mean phonon of 55 meV the length √(ħ/2mω) is 4.5 Å. The polaron is bound by 499 meV, and its mass is 340. With the band's anisotropy, the coupling is taken to add to the polaron's mass as α = 10.11 would in a round band. By direction and band, the masses run from about 2.1 to 15 or more, so one mass stands for them only roughly. The polaron's binding and mass are unsure, since so strongly coupled a carrier may well trap itself and hop, which a large polaron's model doesn't describe. None of these numbers for the holes counts as a value, since the crystal would distort."]}, "run_times": {"this_property": ["r²SCAN DFPT Γ-point phonons, permittivity and Born charges with their ground state (12 atoms, 75 k-points, further k-points of its own for the field's response): 20 s on 16 vCPUs (AMD EPYC).", "r²SCAN single point with band energies (12 atoms, 75 k-points, bands at 56 k-points): 9 s on 4 vCPUs (AMD EPYC).", "Together these used 5.9 vCPU-minutes."]}}